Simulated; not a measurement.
{"formula": "HoPt2Si2", "space_group": "P4/nmm", "property": "plasma frequency and Fermi velocity", "method": {"name": "r²SCAN", "program": "Our DFT code and BoltzTraP2 26.3.1", "known_error": "In our tests on 28 metals, its plasma frequencies missed the measured ones by 13% in the median and were mostly too high, most of all in the magnets Fe and FeSn, at 1.7 and 2.6 times the measured."}, "notes": ["BoltzTraP2 interpolated the bands from 765 irreducible k-points. The sums over the Fermi surface are at 300 K, without spin–orbit coupling. The plasma frequency is Drude's, unscreened. All electrons are taken to have one mean free path λ, which isn't calculated. Correlations that make electrons heavier are left out.", "The remaining notes are on the crystal's structure and ground state.", "Ho is calculated as trivalent, with its 4f electrons held in the core, so their moment and levels are left out. Its PAW file is pslibrary's, regenerated with an added f projector that was set by agreement with VASP.", "The ground state's values with spin–orbit coupling are our DFT code's without it, plus the changes that VASP finds in r²SCAN, since our DFT code can't add it with our PAW files that hold 4f electrons in the core."], "structure": {"origin_choice": 2, "cell": {"a": 4.15, "c": 9.864}, "sites": [["Ho", "2c", 0.25, 0.25, 0.2524], ["Pt", "2a", 0.75, 0.25, 0], ["Pt", "2c", 0.25, 0.25, 0.6252], ["Si", "2b", 0.75, 0.25, 0.5], ["Si", "2c", 0.25, 0.25, 0.8655]], "relaxed_in": "r²SCAN", "starting_structure": "a calculated one from the Materials Project"}, "values": {"plasma_frequency_eV": 5.03, "rms_fermi_velocity_1e5_m_per_s": 6.11, "resistivity_times_mean_free_path_1e-16_ohm_m2": 12.4, "lowest_plasma_frequency_eV": 4.03, "highest_plasma_frequency_eV": 5.46, "resistivity_times_mean_free_path_along_best_axis_1e-16_ohm_m2": 10.5, "resistivity_times_mean_free_path_along_worst_axis_1e-16_ohm_m2": 19.4}, "ground_state": {"method": "r²SCAN", "program": "our DFT code", "energy_above_hull_meV_per_atom": 0, "magnetic_order_without_4f_moments": "none"}, "notes_on_the_results": {"notes": ["The plasma frequency is 5.46 eV in the ab plane and 4.03 along c, with a root mean square of 5.03. On their own k-mesh, these sums have 0.44 states per eV and atom at the Fermi level.", "The resistivity times λ is 10.5 × 10⁻¹⁶ Ω m² in the ab plane and 19.4 along c, with a harmonic mean of 12.4."]}, "run_times": {"this_property": ["Our DFT code, r²SCAN single point with band energies (10 atoms, 256 k-points, bands at 56 k-points): 16 s on 4 vCPUs (AMD EPYC).", "Our DFT code, r²SCAN single point with band energies, 6 runs (10 atoms, 256 k-points): from 9 s (bands at 126 k-points) to 19 s (bands at 320 k-points) on 16 vCPUs (AMD EPYC), summing to 91 s.", "BoltzTraP2, band interpolation and Boltzmann transport, 4 runs (10 atoms, 6 bands): from 3 s (56 irreducible k-points) to 6 s (765 irreducible k-points) on 4 vCPUs (AMD EPYC), summing to 17 s.", "Together these used 26 vCPU-minutes."]}}